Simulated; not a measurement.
{"formula": "LiEu2(CN2)Br3", "space_group": "Fd-3m", "property": "lattice thermal conductivity", "of": {"temperature_K": 600}, "method": {"name": "the phonons' Boltzmann equation with three-phonon, four-phonon and isotope scattering but none by spins, and wave-like tunnelling between branches, on forces from r²SCAN", "program": "The DFT code, phono3py 4.13 and FourPhonon 1.3, with our own scripts for the force constants", "known_error": "In our tests near 300 K, some in PBEsol, crystals that were too anharmonic for this method or had imaginary modes came out at 0.3 to 4 times the measured value."}, "notes": ["The crystal is taken as perfectly ordered, and any mixing of its elements on one kind of site, as in a solid solution, would usually lower the conductivity, and greatly if their masses differ widely.", "The forces are those of the ferromagnetic state that was calculated, at 0 K. Heat that the spins carry is left out, and so is their scattering of phonons. That scattering would lower the lattice's part, above all where the spins are disordered. In our test at 300 K, MnF₂, MnO and MnTe, and NiO and Fe₂O₃ with a U, came out at 0.7 to 1.4 times their measured conductivities, but Cr₂O₃ at 3.4 times.", "Wavevectors q are in the reciprocal axes of the conventional cell.", "The remaining notes are on the crystal's structure and ground state.", "r²SCAN can make the volume of a compound of divalent Eu 5% too small.", "r²SCAN puts europium's filled 4f states too high, so the real gap may be much wider than r²SCAN's.", "r²SCAN can choose the wrong magnetic order, or give one to a crystal that really has none."], "caution": "Some of these results are doubtful; see the notes after them.", "values": {"conductivity_W_per_m_K": null}, "structure": {"origin_choice": 2, "cell": {"a": 14.504}, "sites": [["Li", "16c", 0, 0, 0], ["Eu", "32e", 0.2781, 0.2781, 0.2781], ["C", "16d", 0.5, 0.5, 0.5], ["N", "32e", 0.4512, 0.4512, 0.4512], ["Br", "48f", 0.3224, 0.125, 0.125]], "relaxed_in": "r²SCAN", "starting_structure": "a calculated one from the Materials Project"}, "ground_state": {"method": "r²SCAN", "program": "dft", "energy_above_hull_meV_per_atom": 0, "magnetic_order": "ferromagnetic"}, "notes_on_the_results": {"notes": ["The conductivity isn't settled, since at 600 K the calculated widths of its phonons are on average 22.1% of their frequencies, counting none as over 100%, and we trust this perturbation theory only up to 8%. Without four-phonon scattering, whose calculated rates are unsure once they are so high, the mean width would be 12.5%. The fitted force constants give no imaginary phonon.", "The solution itself came to 0.49 W/(m K), as a mean over directions. That and the figures below may be far off, and count as no values. In our tests, crystals that were too anharmonic mostly came out at 0.4 to 0.9 times their measured conductivities, but CuI at 4 times. The force constants were fitted to the forces in 26 randomly displaced supercells, with Born charges found by perturbation theory with PBEsol+U, on the crystal as relaxed in that, with a U of 8.8 eV on Eu.", "The heat capacity is 1.81 MJ/(m³ K). In displacements as large as classical thermal motion's, the cubic forces are 25% of the harmonic ones. The strongest bonds set that figure, which says little of a loosely held atom. Over all the modes, most of which carry little heat, the phonons' widths are on average 22.1% of their frequencies, and would be 12.5% without four-phonon scattering. Four-phonon collisions make 28% of the scattering of those that carry the heat.", "Half of the heat is carried by phonons below 26 cm⁻¹, and nine tenths below 104, in a spectrum that reaches 2119 and whose widest gap runs from 1308 to 2059. Half is carried by free paths of over 3.7 nm, in modes that hold 0.43% of the heat capacity. Half is carried by phonons that are faster than 1.6 km/s, and half by those that live longer than 2.3 ps. These medians follow whichever modes still carry the heat, so more scattering can raise them.", "By frequency, in steps of 25 cm⁻¹ from zero, the shares of the heat are 34, 44, 6, 5, 4, 0, 0, 1 and 0%, with 5% above 225. By branch, counted from the lowest at each wavevector, the first 6 carry 24, 24, 19, 2, 5 and 0%, and the other 102 together 25%.", "These are the 8 modes with the largest shares of the heat on this mesh of 125 wavevectors, each with its number of equivalent wavevectors, its frequency, speed and lifetime, and their joint share: branch 3 at q = (1/5, 1/5, 1/5), ×8, 26 cm⁻¹, 3.1 km/s, 3.5 ps, 14.2%; branch 1 at q = (1/5, 1/5, 1/5), ×8, 15 cm⁻¹, 1.8 km/s, 7.5 ps, 10.8%; branch 2 at q = (1/5, 1/5, 1/5), ×8, 15 cm⁻¹, 1.8 km/s, 7.5 ps, 10.8%; branch 3 at q = (2/5, 0, 0), ×6, 33 cm⁻¹, 3.3 km/s, 1.6 ps, 5.0%; branch 2 at q = (3/5, 1/5, 1/5), ×24, 26 cm⁻¹, 1.6 km/s, 2.1 ps, 4.5%; branch 2 at q = (2/5, 2/5, 0), ×12, 26 cm⁻¹, 1.7 km/s, 3.1 ps, 4.2%; branch 1 at q = (3/5, 1/5, 1/5), ×24, 24 cm⁻¹, 1.4 km/s, 2.4 ps, 4.2%; branch 5 at q = (2/5, 2/5, 0), ×12, 41 cm⁻¹, 2.5 km/s, 1.4 ps, 4.1%. The modes nearest Γ also stand for the longer waves that the mesh misses, so their shares, and those of the lowest frequencies, depend on the mesh. The four-phonon rates are sampled at random, so the lifetime and share of a mode that is scattered mostly that way can be far off.", "It would be 194% higher without four-phonon scattering, the same with one isotope of each element, and the same by relaxation times. The rise without four-phonon scattering is more than those collisions' share suggests, partly since it rests on modes with little other scattering, which are sampled coarsely. Tunnelling between modes gives 69% of it, or 0.34 W/(m K), which is left out of the shares of the heat above. Our own correction for the longest sound waves, which phono3py's mesh samples poorly, gives 7% of the conductivity. In grains of 100 nm, whose walls scatter every phonon, it is 0.47 W/(m K), or 96% as much. That includes 0.34 W/(m K) of tunnelling, which was calculated again with the walls' scattering added to the modes' widths. Of the heat in those grains, tunnelling aside, half is carried below 26 cm⁻¹ and nine tenths below 106, and the lowest three branches carry 66%. Tunnelling isn't calculated again for the mean values without four-phonon scattering and with one isotope of each element, but is held at 0.34 W/(m K).", "By the fitted force constants, the lowest optical mode at Γ is 38 cm⁻¹, with 58% of its kinetic energy on Eu and 39% on Br; and the lowest mode of the waves that double the cell, at X, is 30 cm⁻¹, moving the atoms mostly across the wavevector, with 59% of its kinetic energy on Eu and 34% on Br. Under 40 cm⁻¹ the fit can be off by tens of cm⁻¹, and can hide a weak instability. A mode can be low because its atoms are heavy, so these shares needn't show which atom is held most loosely.", "At 600 K its phonons are strongly damped. Heat then also shifts their frequencies, which is left out, and can change the value by a third or more.", "A separate calculation of its harmonic spectrum, by frozen waves, found no imaginary mode at its own wavevectors."]}, "run_times": {"this_property": ["Drawing of randomly displaced supercells: 2 s on 4 vCPUs (Intel Xeon).", "r²SCAN single point, 30 runs (spin-polarised): from 53 s (144 atoms, 2 k-points) to 5.1 min (180 atoms, 6 k-points) on 16 vCPUs (AMD EPYC), summing to 55 min.", "PBEsol+U single point (36 atoms, 16 k-points, spin-polarised): 26 s on 4 vCPUs (AMD EPYC).", "PBEsol+U single point (36 atoms, 4×4×4 k-mesh, spin-polarised): 19 s on 16 vCPUs (AMD EPYC).", "PBEsol+U relaxation (36 atoms, 16 k-points, spin-polarised, 5 steps): 26 s on 16 vCPUs (AMD EPYC).", "PBEsol+U single point with band energies, 2 runs (36 atoms, 4×4×4 k-mesh, bands at 8 k-points, spin-polarised): 19 to 24 s each on 16 vCPUs (AMD EPYC).", "PBEsol+U DFPT permittivity and Born charges with their ground state (36 atoms, 16 k-points, further k-points of its own for the field's response, spin-polarised): 50 s on 16 vCPUs (AMD EPYC).", "phono3py and FourPhonon, phonon Boltzmann transport with three-phonon scattering and randomly sampled four-phonon processes, after a fit of force constants to given forces (36 atoms, 125 three-phonon q-points): 1.8 min on 16 vCPUs (Intel Xeon).", "Together these used 16 vCPU-hours."]}}